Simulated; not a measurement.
{"series": "A free film of monoclinic (P2₁/c) ZrO2 with (110) faces, 8 layers of cations thick, at its crystal's own lattice, bare", "what_changes": "the cell, in which a larger one allows more reconstructions", "about": "These values are gathered from the members' own records, and the series may have further members that aren't given here. A pair of members is compared in the methods that have both. The methods disagree on it if two put it in opposite orders, each by more than any stated margin, and it's otherwise too close to tell if one is within that margin. Signs are counted likewise. A percentage is null where the mean size is within the margin. Agreement between methods doesn't show that they're right.", "quantities": [{"quantity": "the mean surface energy of its two faces, in J/m²", "methods_and_checks": ["Single points, in VASP unless another code is named, on r²SCAN+rVV10 structures that the learned potential PET-MAD searched, at 0 K with static nuclei. One-shot HSE06 is HSE06's energy and levels on r²SCAN+rVV10's orbitals, without self-consistency. r²SCAN+rVV10's bare surface energies, as means over Wulff shapes, against 17 measured on oxides, nearly all by calorimetry on powders: 28% off on average (our mark is 25%), and 7 are too large in size; the changes between them are 79% off (mark 50%), and 37 of 49 go the right way. This missed our marks. The measurements disagree too: monoclinic ZrO2 has 3.45 J/m² by its heat of solution (Radha et al., 2009), and 1.93 by that of adsorbing water (Drazin and Castro, 2015). r²SCAN+rVV10's shifts of the outer atoms, against 18 from diffraction on TiO2, Al2O3, MgO and ZnO: 64% off on average (our mark is 40%), and 12 are too large in size; 16 of 18 have the right sign. This missed our marks. A search with twice the effort, from another seed, found a lower form, by over 0.02 J/m², in 0 of 40 bare films that keep their phase. The largest gain was 0.00 J/m², or 0% of their mean surface energy. The records give the forms so found, but a film with no such start may have missed as much."], "members": [{"member": "1×1", "r²SCAN+rVV10": 1.712, "r²SCAN": 1.492, "PBEsol": 1.373, "LDA": 1.563, "one-shot HSE06": 1.373, "HSE06": 1.371}, {"member": "1×2", "r²SCAN+rVV10": 1.71, "r²SCAN": 1.49, "PBEsol": 1.371, "LDA": 1.561, "one-shot HSE06": 1.371}, {"member": "2×1", "r²SCAN+rVV10": 1.711, "r²SCAN": 1.492, "PBEsol": 1.372, "LDA": 1.563, "one-shot HSE06": 1.372}], "agreement": {"margin": 0.02, "all methods": {"on_each_member's_sign": {"agree": 3, "disagree": 0}, "on_each_pair's_order": {"agree": 0, "disagree": 0, "too_close_to_tell": 3}}, "r²SCAN against r²SCAN+rVV10": {"on_each_member's_sign": {"agree": 3, "disagree": 0}, "on_each_pair's_order": {"agree": 0, "disagree": 0, "too_close_to_tell": 3}, "mean_difference": -0.22, "mean_absolute_difference_as_percent_of_the_mean_size": 12.8, "mean_absolute_difference_in_changes_between_members_as_percent_of_their_mean_size": null}, "PBEsol against r²SCAN+rVV10": {"on_each_member's_sign": {"agree": 3, "disagree": 0}, "on_each_pair's_order": {"agree": 0, "disagree": 0, "too_close_to_tell": 3}, "mean_difference": -0.339, "mean_absolute_difference_as_percent_of_the_mean_size": 19.8, "mean_absolute_difference_in_changes_between_members_as_percent_of_their_mean_size": null}, "LDA against r²SCAN+rVV10": {"on_each_member's_sign": {"agree": 3, "disagree": 0}, "on_each_pair's_order": {"agree": 0, "disagree": 0, "too_close_to_tell": 3}, "mean_difference": -0.149, "mean_absolute_difference_as_percent_of_the_mean_size": 8.7, "mean_absolute_difference_in_changes_between_members_as_percent_of_their_mean_size": null}, "one-shot HSE06 against r²SCAN+rVV10": {"on_each_member's_sign": {"agree": 3, "disagree": 0}, "on_each_pair's_order": {"agree": 0, "disagree": 0, "too_close_to_tell": 3}, "mean_difference": -0.339, "mean_absolute_difference_as_percent_of_the_mean_size": 19.8, "mean_absolute_difference_in_changes_between_members_as_percent_of_their_mean_size": null}}}, {"quantity": "the film's energy over the compound's usual crystal, in meV per cation", "methods_and_checks": ["Single points, in VASP unless another code is named, on r²SCAN+rVV10 structures that the learned potential PET-MAD searched, at 0 K with static nuclei. One-shot HSE06 is HSE06's energy and levels on r²SCAN+rVV10's orbitals, without self-consistency. r²SCAN+rVV10's bare surface energies, as means over Wulff shapes, against 17 measured on oxides, nearly all by calorimetry on powders: 28% off on average (our mark is 25%), and 7 are too large in size; the changes between them are 79% off (mark 50%), and 37 of 49 go the right way. This missed our marks. The measurements disagree too: monoclinic ZrO2 has 3.45 J/m² by its heat of solution (Radha et al., 2009), and 1.93 by that of adsorbing water (Drazin and Castro, 2015). r²SCAN+rVV10's shifts of the outer atoms, against 18 from diffraction on TiO2, Al2O3, MgO and ZnO: 64% off on average (our mark is 40%), and 12 are too large in size; 16 of 18 have the right sign. This missed our marks. A search with twice the effort, from another seed, found a lower form, by over 0.02 J/m², in 0 of 40 bare films that keep their phase. The largest gain was 0.00 J/m², or 0% of their mean surface energy. The records give the forms so found, but a film with no such start may have missed as much."], "members": [{"member": "1×1", "r²SCAN+rVV10": 514.6, "r²SCAN": 448.6, "PBEsol": 412.7, "LDA": 470.0, "one-shot HSE06": 412.7, "HSE06": 412.1}, {"member": "1×2", "r²SCAN+rVV10": 514.1, "r²SCAN": 448.1, "PBEsol": 412.1, "LDA": 469.4, "one-shot HSE06": 412.2}, {"member": "2×1", "r²SCAN+rVV10": 514.5, "r²SCAN": 448.4, "PBEsol": 412.6, "LDA": 469.9, "one-shot HSE06": 412.4}], "agreement": {"margin": 3.0, "all methods": {"on_each_member's_sign": {"agree": 3, "disagree": 0}, "on_each_pair's_order": {"agree": 0, "disagree": 0, "too_close_to_tell": 3}}, "r²SCAN against r²SCAN+rVV10": {"on_each_member's_sign": {"agree": 3, "disagree": 0}, "on_each_pair's_order": {"agree": 0, "disagree": 0, "too_close_to_tell": 3}, "mean_difference": -66.0, "mean_absolute_difference_as_percent_of_the_mean_size": 12.8, "mean_absolute_difference_in_changes_between_members_as_percent_of_their_mean_size": null}, "PBEsol against r²SCAN+rVV10": {"on_each_member's_sign": {"agree": 3, "disagree": 0}, "on_each_pair's_order": {"agree": 0, "disagree": 0, "too_close_to_tell": 3}, "mean_difference": -102.0, "mean_absolute_difference_as_percent_of_the_mean_size": 19.8, "mean_absolute_difference_in_changes_between_members_as_percent_of_their_mean_size": null}, "LDA against r²SCAN+rVV10": {"on_each_member's_sign": {"agree": 3, "disagree": 0}, "on_each_pair's_order": {"agree": 0, "disagree": 0, "too_close_to_tell": 3}, "mean_difference": -44.6, "mean_absolute_difference_as_percent_of_the_mean_size": 8.7, "mean_absolute_difference_in_changes_between_members_as_percent_of_their_mean_size": null}, "one-shot HSE06 against r²SCAN+rVV10": {"on_each_member's_sign": {"agree": 3, "disagree": 0}, "on_each_pair's_order": {"agree": 0, "disagree": 0, "too_close_to_tell": 3}, "mean_difference": -102.0, "mean_absolute_difference_as_percent_of_the_mean_size": 19.8, "mean_absolute_difference_in_changes_between_members_as_percent_of_their_mean_size": null}}}, {"quantity": "the film's gap, in eV", "methods_and_checks": ["Single points, in VASP unless another code is named, on r²SCAN+rVV10 structures that the learned potential PET-MAD searched, at 0 K with static nuclei. One-shot HSE06 is HSE06's energy and levels on r²SCAN+rVV10's orbitals, without self-consistency. The crystals' ionisation energies in HSE06, one-shot or self-consistent, against 9 from photoemission on oxides and GaN: 7% off on average (our mark is 10%), and 3 are too large in size; the changes between them are 71% off (mark 50%), and 24 of 27 go the right way. This missed our marks. A search with twice the effort, from another seed, found a lower form, by over 0.02 J/m², in 0 of 40 bare films that keep their phase. The largest gain was 0.00 J/m², or 0% of their mean surface energy. The records give the forms so found, but a film with no such start may have missed as much. One-shot gaps are wider than self-consistent ones by 10% in TiO2, 32% in CeO2, and within 5% of them in our other compounds that had both."], "members": [{"member": "1×1", "r²SCAN+rVV10": 4.19, "one-shot HSE06": 5.33, "HSE06": 5.18}, {"member": "1×2", "r²SCAN+rVV10": 4.19, "one-shot HSE06": 5.33}, {"member": "2×1", "r²SCAN+rVV10": 4.19, "one-shot HSE06": 5.33}], "agreement": {"margin": 0.05, "all methods": {"on_each_member's_sign": {"agree": 3, "disagree": 0}, "on_each_pair's_order": {"agree": 0, "disagree": 0, "too_close_to_tell": 3}}, "one-shot HSE06 against r²SCAN+rVV10": {"on_each_member's_sign": {"agree": 3, "disagree": 0}, "on_each_pair's_order": {"agree": 0, "disagree": 0, "too_close_to_tell": 3}, "mean_difference": 1.14, "mean_absolute_difference_as_percent_of_the_mean_size": 27.2, "mean_absolute_difference_in_changes_between_members_as_percent_of_their_mean_size": null}}}, {"quantity": "the crystal's ionisation energy through the film's faces, as their mean, in eV", "methods_and_checks": ["Single points, in VASP unless another code is named, on r²SCAN+rVV10 structures that the learned potential PET-MAD searched, at 0 K with static nuclei. One-shot HSE06 is HSE06's energy and levels on r²SCAN+rVV10's orbitals, without self-consistency. The crystals' ionisation energies in HSE06, one-shot or self-consistent, against 9 from photoemission on oxides and GaN: 7% off on average (our mark is 10%), and 3 are too large in size; the changes between them are 71% off (mark 50%), and 24 of 27 go the right way. This missed our marks. A search with twice the effort, from another seed, found a lower form, by over 0.02 J/m², in 0 of 40 bare films that keep their phase. The largest gain was 0.00 J/m², or 0% of their mean surface energy. The records give the forms so found, but a film with no such start may have missed as much. One-shot gaps are wider than self-consistent ones by 10% in TiO2, 32% in CeO2, and within 5% of them in our other compounds that had both."], "members": [{"member": "1×1", "r²SCAN+rVV10": 6.08, "one-shot HSE06": 6.81, "HSE06": 6.74}, {"member": "1×2", "r²SCAN+rVV10": 6.08, "one-shot HSE06": 6.81}, {"member": "2×1", "r²SCAN+rVV10": 6.08, "one-shot HSE06": 6.81}], "agreement": {"margin": 0.05, "all methods": {"on_each_member's_sign": {"agree": 3, "disagree": 0}, "on_each_pair's_order": {"agree": 0, "disagree": 0, "too_close_to_tell": 3}}, "one-shot HSE06 against r²SCAN+rVV10": {"on_each_member's_sign": {"agree": 3, "disagree": 0}, "on_each_pair's_order": {"agree": 0, "disagree": 0, "too_close_to_tell": 3}, "mean_difference": 0.73, "mean_absolute_difference_as_percent_of_the_mean_size": 12.0, "mean_absolute_difference_in_changes_between_members_as_percent_of_their_mean_size": null}}}, {"quantity": "the mean surface stress, in N/m", "methods_and_checks": ["Single points, in VASP unless another code is named, on r²SCAN+rVV10 structures that the learned potential PET-MAD searched, at 0 K with static nuclei. One-shot HSE06 is HSE06's energy and levels on r²SCAN+rVV10's orbitals, without self-consistency. It hasn't been checked against measurements. A search with twice the effort, from another seed, found a lower form, by over 0.02 J/m², in 0 of 40 bare films that keep their phase. The largest gain was 0.00 J/m², or 0% of their mean surface energy. The records give the forms so found, but a film with no such start may have missed as much."], "members": [{"member": "1×1", "r²SCAN+rVV10": -0.54}, {"member": "1×2", "r²SCAN+rVV10": -0.54}, {"member": "2×1", "r²SCAN+rVV10": -0.53}]}]}